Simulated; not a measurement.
{"formula": "NbS4", "space_group": "C2/c", "property": "refractive index and optical absorption", "method": {"name": "r²SCAN+rVV10 by independent particles, moved to HSE06's gap, without excitons, local fields, phonons or spin–orbit coupling", "program": "dft", "known_error": "In our tests on 54 crystals with direct gaps over 1.2 eV, it missed the refractive index measured below the gap by 3% on average, while Abbe numbers were about a quarter too high, and absorption near the edge was often only half the measured."}, "notes": ["Local fields would lower the index and the absorption most for light polarised perpendicular to its chains.", "The onsets share the error of HSE06's gap. In our tests on 150 semiconductors to which it gave 1 to 4 eV, HSE06 missed the measured gap by 0.3 eV on average, and was up to about 1 eV too narrow in ionic ones.", "Coordinates of k are in the reciprocal axes of the conventional cell."], "caution": "The crystal's structure or ground state is in some doubt; see the notes after the results.", "structure": {"cell": {"a": 13.258, "b": 10.489, "c": 7.012, "beta": 112.76}, "sites": [["Nb", "8f", 0.133, 0.2516, 0.3828], ["S", "8f", 0.0114, 0.1539, 0.0191], ["S", "8f", 0.0301, 0.3488, 0.0362], ["S", "8f", 0.2264, 0.3098, 0.7564], ["S", "8f", 0.2474, 0.4407, 0.5559]], "relaxed_in": "r²SCAN+rVV10", "starting_structure": "a guess, made by putting other elements into another crystal's structure, and relaxing or resizing it with learned potentials"}, "values": {"refractive_index_at_long_wavelengths": 2.78, "electronic_permittivity": 7.81, "refractive_index_at_589_nm": 3.15, "refractive_index_at_589_nm_by_polarisation": {"perpendicular to the bc plane": 3.66, "along b": 2.8, "along c": 2.93}, "birefringence_at_long_wavelengths": 0.665, "birefringence_at_589_nm": 0.859, "abbe_number": null, "onset_of_direct_absorption_at_1_per_μm_eV": 1.76, "onset_above_band_gap_eV": 0.15, "onset_of_direct_absorption_at_10_per_μm_eV": 1.87, "direct_absorption_at_589_nm_per_μm": 20, "efficiency_of_an_ideal_solar_cell_0.5_μm_thick_by_direct_absorption_percent": 25.6}, "ground_state": {"method": "r²SCAN+rVV10", "program": "dft", "energy_above_hull_meV_per_atom": 16, "magnetic_order": "none"}, "notes_on_the_results": {"notes": ["Every transition is moved up by 0.47 eV, which makes the least direct gap 1.67 eV, as in HSE06. The band gap in HSE06 is 1.60 eV, and without phonons nothing is absorbed between the two.", "The transition across r²SCAN+rVV10's least direct gap, at the zone-boundary point k = (1, 0, 0), is forbidden or nearly so: its Kane energy 2|p|²/m is under 0.01 eV. The first transition at that point whose mean Kane energy is 1 eV or more lies 0.17 eV higher.", "Some polarisation reaches 1 per μm at 1.71 eV, and at 2.03 eV all of them do, a spread of 0.32 eV.", "Up to 9 eV, the mean ε₂, smoothed, has peaks of 6.3 at 2.1 eV, 9.1 at 5.3 eV and 8.4 at 6.8 eV.", "Light of 589 nm lies above the direct gap, so the index there is the real part of a complex one, which we haven't tested and which can change fast with the wavelength. The mean index doesn't rise from 656 nm to 486, where it is 3.54 and 2.50, so it has no Abbe number.", "The mean indices, the absorption, its onsets and the efficiency are from n and k averaged over the three principal polarisations, whose permittivities are the eigenvalues of the complex tensor. The electronic permittivity is the mean of those eigenvalues in the static limit, and so needn't be the mean index squared. At 589 nm the three polarisations have indices of 2.80, 2.90 and 3.74, and coefficients 4πk/λ of 2.7, 3.9 and 55 per μm. The principal polarisations aren't all linear here, so their indices differ from those of linear ones, which give the birefringence. The onsets that are given for single polarisations are for linear ones, which needn't be these. Where the polarisations differ much, a real film or powder can be far from their mean, depending on its grains' size and orientation.", "Sunlight (AM1.5G) offers 25.3 mA/cm² above the band gap of 1.60 eV, of which a film 500 nm thick on a mirror, with no reflection at its front, absorbs 21.4. With only the radiative loss of a perfect absorber with that gap, a film's efficiency would be 25.6%.", "The remaining notes are on the crystal's structure and ground state.", "Learned potentials relaxed some other structures of this formula and put them higher, and DFT didn't calculate them, so one may still be lower.", "At its size, the gap in r²SCAN+rVV10 is typically 20 to 40% too narrow, by our tests, and can be under half the real one."]}, "run_times": {"this_property": ["HSE06 single point with band energies (20 atoms, 36 k-points, bands at 5 k-points): 2.1 min on 32 vCPUs (Intel Xeon).", "r²SCAN+rVV10 single point with independent-particle optics (20 atoms, 36 k-points, 104 empty bands): 21 min on 4 vCPUs (Intel Xeon).", "r²SCAN+rVV10 single point with independent-particle optics (20 atoms, 36 k-points, 1 k-point for the optics, 49 empty bands): 9 s on 16 vCPUs (AMD EPYC).", "Together these used 2.6 vCPU-hours."]}}